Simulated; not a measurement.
{"formula": "K2C4O2S2·2H2O", "space_group": "P2_1/c", "property": "electric field gradients and quadrupole couplings", "method": {"name": "r²SCAN+rVV10", "program": "dft", "known_error": "In our tests on 74 crystals, 83 quadrupole couplings of various elements lay typically 10% from the measured ones, and within 25% four times in five, though small ones can be far off."}, "notes": ["The gradients are for atoms at rest. Vzz is the tensor's principal value of largest size. A coupling is the size of eQVzz/h, for the isotope's tabulated quadrupole moment Q (Stone, IAEA, INDC(NDS)-0833, 2021). A site's number counts its element's sites in the structure's order.", "Our tests had no ²H. Where water or a CH₃, NH₃ or NH₄ group turns, a measured coupling is an average, and can be far smaller.", "The remaining notes are on the crystal's structure and ground state.", "The gap in r²SCAN+rVV10 is typically 20 to 30% too narrow, by our tests."], "caution": "Some of these results are doubtful; see the notes after them.", "values": {"sites": {"K": {"Vzz_1e21_V_per_m2": -1.26, "asymmetry": 0.82, "Vzz_axis": "at 53° to its shortest bond (to O)", "isotope": "39K", "quadrupole_coupling_size_MHz": 1.83, "highest_NQR_line_MHz": 1.01}, "H1": {"Vzz_1e21_V_per_m2": 4.05, "asymmetry": 0.12, "isotope": "2H", "quadrupole_coupling_size_MHz": 0.28, "highest_NQR_line_MHz": 0.218}, "H2": {"Vzz_1e21_V_per_m2": 3.81, "asymmetry": 0.12, "isotope": "2H", "quadrupole_coupling_size_MHz": 0.264, "highest_NQR_line_MHz": 0.206}, "C1": {"Vzz_1e21_V_per_m2": 3.73, "asymmetry": 0.23}, "C2": {"Vzz_1e21_V_per_m2": 3.09, "asymmetry": 0.5}, "O1": {"Vzz_1e21_V_per_m2": -15.0, "asymmetry": 0.78, "isotope": "17O", "quadrupole_coupling_size_MHz": 9.29, "highest_NQR_line_MHz": 2.55}, "O2": {"Vzz_1e21_V_per_m2": -13.2, "asymmetry": 0.42, "isotope": "17O", "quadrupole_coupling_size_MHz": 8.15, "highest_NQR_line_MHz": 2.37}, "S": {"Vzz_1e21_V_per_m2": -16.3, "asymmetry": 0.84, "isotope": "33S", "quadrupole_coupling_size_MHz": 27.4, "highest_NQR_line_MHz": 15.2}}}, "structure": {"cell": {"a": 7.243, "b": 8.285, "c": 8.076, "beta": 112.66}, "sites": [["K", "4e", 0.1242, 0.1564, 0.2306], ["H", "4e", 0.1913, 0.5636, 0.0744], ["H", "4e", 0.2168, 0.7614, 0.6358], ["C", "4e", 0.3495, 0.0246, 0.9608], ["C", "4e", 0.4967, 0.0455, 0.8788], ["O", "4e", 0.1155, 0.6626, 0.0622], ["O", "4e", 0.1697, 0.056, 0.9157], ["S", "4e", 0.4953, 0.1161, 0.6847]], "relaxed_in": "r²SCAN+rVV10", "starting_structure": "a calculated one from the Materials Cloud three-dimensional crystals database, as copied in the data set Massive Atomic Diversity"}, "ground_state": {"method": "r²SCAN+rVV10", "program": "dft", "energy_above_hull_meV_per_atom": 180, "magnetic_order": "none"}, "notes_on_the_results": {"notes": ["Where the asymmetry is near 1, Vzz's sign and axis say little."]}, "run_times": {"this_property": ["r²SCAN+rVV10 single point with electric field gradients (32 atoms, 90 k-points): 14 s on 16 vCPUs (AMD EPYC)."]}}